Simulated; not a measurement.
{"formula": "Sc3Hf3TaN8", "space_group": "R-3m", "property": "relaxed structure and formation energy", "method": {"name": "r²SCAN", "program": "dft", "known_error": "On compounds other than oxides and halides in our tests, it missed measured formation enthalpies by 0.06 eV per atom and volumes by 1.6% on average. Its competing phases and elements may have used any of our builds. Put on one zero, their energies agreed within 0.13 meV per atom in nine of ten, but about one magnetic run in fifty ended in another state."}, "notes": ["A learned potential took the relaxation's first steps, and DFT finished it. No distortion of lower symmetry was looked for, except any that an order of spins or orbitals brings, so the crystal may be unstable against one.", "The values with spin–orbit coupling rest on a further run, with no atom moved. All the others leave it out.", "The hull is built from a list of measured and predicted phases of these elements, in the same method. Most of those were relaxed by a learned potential and then loosely by DFT, which in a few left the potential's cell as it was.", "In our tests the cohesive energies of 22 transition metals missed by 0.4 eV per atom on average, and a compound carries its elements' errors in proportion.", "The states at the Fermi level are averaged over about 0.1 eV.", "A label such as N1 counts that element's sites, in the structure's order.", "Our list of phases has no other structure of this formula, so none was compared."], "structure": {"cell": {"a": 6.332, "c": 15.565}, "sites": [["Sc", "9d", 0.5, 0, 0.5], ["Hf", "9e", 0.5, 0, 0], ["Ta", "3a", 0, 0, 0], ["N", "6c", 0, 0, 0.2514], ["N", "18h", 0.1582, 0.8418, 0.0766]], "relaxed_in": "r²SCAN", "before_relaxation": {"source": "a calculated one from the Alexandria database", "space_group": "R-3m", "cell": {"a": 6.355, "c": 15.624}, "sites": [["Sc", "9d", 0.5, 0, 0.5], ["Hf", "9e", 0.5, 0, 0], ["Ta", "3a", 0, 0, 0], ["N", "6c", 0, 0, 0.2515], ["N", "18h", 0.1588, 0.8412, 0.0767]]}}, "values": {"formation_energy_eV_per_atom": -1.919, "energy_above_hull_meV_per_atom": 44, "cohesive_energy_eV_per_atom": 7.08, "band_gap_eV": 0.0, "states_at_fermi_level_per_eV_per_atom": 0.14, "unenhanced_sommerfeld_coefficient_mJ_per_K2_per_mol_of_atoms": 0.34, "density_g_per_cm3": 8.88, "volume_Å3_per_atom": 12.01, "magnetic_order": "none", "formation_energy_with_spin_orbit_eV_per_atom": -1.917, "band_gap_with_spin_orbit_eV": 0.0, "states_at_fermi_level_with_spin_orbit_per_eV_per_atom": 0.14, "dimensions_of_bonding": 3, "is_polar": false, "nearest_neighbours_Å": {"Ta–N": 2.11, "Hf–N": 2.22, "Sc–N": 2.25}, "neighbours": {"Sc": "6 N (2 at 2.25 and 4 at 2.27 Å), 4 Sc at 3.17 Å, 4 Hf at 3.17 Å and 2 Ta at 3.17 Å [ScN₆ octahedron, angles 83 to 97°]", "Hf": "6 N (4 at 2.22 and 2 at 2.23 Å), 4 Hf at 3.17 Å, 2 Ta at 3.17 Å and 4 Sc at 3.17 Å [HfN₆ octahedron, angles 83 to 97°]", "Ta": "6 N at 2.11 Å, 6 Hf at 3.17 Å and 6 Sc at 3.17 Å [TaN₆ octahedron]", "N1": "3 Hf at 2.23 Å and 3 Sc at 2.25 Å", "N2": "1 Ta at 2.11 Å, 2 Hf at 2.22 Å and 2 Sc at 2.27 Å"}, "lowest_mixture_of_other_formulas": [{"formula": "Hf3N4", "space_group": "Pnma", "share_of_atoms": 0.398, "formation_energy_eV_per_atom": -1.873, "structure_is_from": "the Materials Project"}, {"formula": "Sc5HfN6", "space_group": "C2/m", "share_of_atoms": 0.356, "formation_energy_eV_per_atom": -2.196, "structure_is_from": "Alexandria"}, {"formula": "ScTaN2", "space_group": "P6_3/mmc", "share_of_atoms": 0.207, "formation_energy_eV_per_atom": -1.867, "structure_is_from": "the Materials Project"}, {"formula": "Ta3N5", "space_group": "Cmcm", "share_of_atoms": 0.04, "formation_energy_eV_per_atom": -1.274, "structure_is_from": "the Materials Project"}], "energy_above_that_mixture_meV_per_atom": 44}, "notes_on_the_results": {"notes": ["Through its 6 N, Sc shares edges with 4 Sc, 4 Hf and 2 Ta, and corners with 6 Hf. Through its 6 N, Hf shares edges with 4 Sc, 4 Hf and 2 Ta, and corners with 6 Sc. Through its 6 N, Ta shares edges with 6 Sc and 6 Hf.", "The formation energy is relative to hcp Sc (ferromagnetic in r²SCAN, unlike the real metal; the moments lower that metal by about 40 meV per Sc atom), hcp Hf, bcc Ta and N₂ molecules.", "No lower state came from starting with parallel spins."]}, "run_times": {"relaxation_and_ground_state": ["The learned potential PET-MAD, first guess at the structure, which DFT may not use (15 atoms): 18 s on 4 vCPUs (AMD EPYC).", "r²SCAN single point, 5 runs (15 atoms): from 10 s (4×4×4 k-mesh, spin-polarised) to 25 s (8×8×8 k-mesh) on 4 vCPUs (AMD EPYC), summing to 84 s.", "r²SCAN relaxation (15 atoms, 6×6×6 k-mesh, 5 steps): 9 s on 16 vCPUs (AMD EPYC).", "r²SCAN single point with band energies (15 atoms, 320 k-points, bands at 162 k-points): 16 s on 16 vCPUs (AMD EPYC).", "r²SCAN single point with density of states (15 atoms, 5×5×5 k-mesh, 10×10×10 k-mesh for the density of states): 10 s on 16 vCPUs (AMD EPYC).", "r²SCAN+SOC single point with density of states (15 atoms, 5×5×5 k-mesh, 10×10×10 k-mesh for the density of states): 30 s on 16 vCPUs (AMD EPYC).", "Together these used 24 vCPU-minutes."]}}